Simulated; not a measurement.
{"formula": "Li2MoO4", "space_group": "R-3", "property": "spin–orbit splittings at the band edges", "method": {"name": "r²SCAN with spin–orbit coupling", "program": "dft", "known_error": "In our tests on 11 semiconductors with no atom heavier than tellurium, r²SCAN's split-off energies were typically 5% under the measured ones (in Carrier and Wei, arXiv:cond-mat/0403409), while its gaps are usually too narrow, and its spin splittings have had only one test against measurement (Sakano et al., arXiv:1205.3005)."}, "notes": ["The bands, and so the gap, were made self-consistent with spin–orbit coupling, with no atom moved.", "The crystal has an inversion, which with time reversal keeps every level twofold, so no band's spins are split.", "Coordinates of k are in the reciprocal axes of the conventional cell.", "The remaining notes are on the crystal's structure and ground state.", "In a wide-gap oxide of Ti, V, Nb, Ta, Mo or W, the gap in r²SCAN is typically 0 to 15% below the measured edge of absorption, by our tests."], "structure": {"cell": {"a": 14.309, "c": 9.535}, "sites": [["Li", "18f", 0.0191, 0.2116, 0.4138], ["Li", "18f", 0.0231, 0.2139, 0.0849], ["Mo", "18f", 0.0194, 0.215, 0.7493], ["O", "18f", 0.0014, 0.3282, 0.7482], ["O", "18f", 0.0876, 0.2138, 0.5952], ["O", "18f", 0.0896, 0.2152, 0.9028], ["O", "18f", 0.0985, 0.2086, 0.2498]], "relaxed_in": "r²SCAN", "starting_structure": "a measured one from the Crystallography Open Database"}, "values": {"r²SCAN_gap_without_the_coupling_eV": 4.84, "r²SCAN_gap_with_the_coupling_eV": 4.83, "valence_top_at": "Γ", "conduction_bottom_at": "near zone-boundary point k = (1, 0, 0)", "valence_spin_splitting_meV": 0, "valence_spin_splitting_coefficient_α_eV_Å": 0, "conduction_spin_splitting_meV": 0, "conduction_spin_splitting_coefficient_α_eV_Å": 0}, "ground_state": {"method": "r²SCAN", "program": "dft", "energy_above_hull_meV_per_atom": 0, "magnetic_order": "none"}, "notes_on_the_results": {"notes": ["Without the coupling, neither edge is a threefold level that lies clear of the other bands, so no split-off energy is given."]}, "run_times": {"this_property": ["r²SCAN+SOC single point with band energies (42 atoms, 3×3×3 k-mesh, with a search for the band edges over many further k-points): 26 s on 16 vCPUs (AMD EPYC)."]}}